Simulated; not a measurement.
{"formula": "ZrMo2O8", "space_group": "P-3m1", "property": "electric field gradients and quadrupole couplings", "method": {"name": "r²SCAN+rVV10", "program": "dft", "known_error": "In our tests on 74 crystals, 83 quadrupole couplings of various elements lay typically 10% from the measured ones, and within 25% four times in five, though small ones can be far off."}, "notes": ["The gradients are for atoms at rest. Vzz is the tensor's principal value of largest size. A coupling is the size of eQVzz/h, for the isotope's tabulated quadrupole moment Q (Stone, IAEA, INDC(NDS)-0833, 2021). A site's number counts its element's sites in the structure's order.", "The remaining notes are on the crystal's structure and ground state.", "In a wide-gap oxide of Ti, V, Nb, Ta, Mo or W, the gap in r²SCAN+rVV10 is typically 0 to 15% below the measured edge of absorption, by our tests."], "caution": "The crystal's structure or ground state is in some doubt; see the notes after the results.", "values": {"sites": {"Zr": {"Vzz_1e21_V_per_m2": 2.36, "asymmetry": 0.0, "isotope": "91Zr", "quadrupole_coupling_size_MHz": 10.0, "highest_NQR_line_MHz": 3.01}, "Mo": {"Vzz_1e21_V_per_m2": 2.24, "asymmetry": 0.0, "isotope": "95Mo", "quadrupole_coupling_size_MHz": 1.19, "highest_NQR_line_MHz": 0.357}, "O1": {"Vzz_1e21_V_per_m2": 0.25, "asymmetry": 0.0, "Vzz_axis": "along c (towards a neighbouring Mo)", "isotope": "17O", "quadrupole_coupling_size_MHz": 0.152, "highest_NQR_line_MHz": 0.046}, "O2": {"Vzz_1e21_V_per_m2": 3.34, "asymmetry": 0.44, "Vzz_axis": "towards a neighbouring Mo", "isotope": "17O", "quadrupole_coupling_size_MHz": 2.07, "highest_NQR_line_MHz": 0.599}}}, "structure": {"cell": {"a": 5.923, "c": 5.526}, "sites": [["Zr", "1a", 0, 0, 0], ["Mo", "2d", "1/3", "2/3", 0.3111], ["O", "2d", "1/3", "2/3", 0.6189], ["O", "6i", 0.1677, 0.8323, 0.2109]], "relaxed_in": "r²SCAN+rVV10", "starting_structure": "a calculated one from the Materials Project"}, "ground_state": {"method": "r²SCAN+rVV10", "program": "dft", "energy_above_hull_meV_per_atom": 33, "magnetic_order": "none"}, "notes_on_the_results": {"notes": ["By Löwdin's projections, O1's p orbital along the axis of Vzz holds 1.52 electrons, and the two across it 1.57 each on average; O2's p orbital along the axis of Vzz holds 1.54 electrons, and the two across it 1.66 each on average. These counts move charge from anions to cations, so they compare only between sites with like neighbours, and to about 0.03 electron. So small an imbalance says little about the gradient.", "The remaining notes are on the crystal's structure and ground state.", "The crystal lies 33 meV per atom above another structure of this formula, a measured one (COD 1540280) in space group C2/c."]}, "run_times": {"this_property": ["r²SCAN+rVV10 single point with electric field gradients (11 atoms, 336 k-points): 18 s on 4 vCPUs (AMD EPYC).", "r²SCAN+rVV10 single point (11 atoms, 336 k-points): 23 s on 4 vCPUs (AMD EPYC).", "Together these used 2.7 vCPU-minutes."]}}